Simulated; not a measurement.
{"formula": "Na2Ge2S5", "space_group": "Cmcm", "property": "electric field gradients and quadrupole couplings", "method": {"name": "r²SCAN", "program": "dft", "known_error": "In our tests on 74 crystals, 83 quadrupole couplings of various elements lay typically 10% from the measured ones, and within 25% four times in five, though small ones can be far off."}, "notes": ["The gradients are for atoms at rest. Vzz is the tensor's principal value of largest size. A coupling is the size of eQVzz/h, for the isotope's tabulated quadrupole moment Q (Stone, IAEA, INDC(NDS)-0833, 2021). A site's number counts its element's sites in the structure's order.", "The remaining notes are on the crystal's structure and ground state.", "A real form can lie above another if it is made at high pressure or temperature. DFT can also misrank two forms, as r²SCAN puts rutile above anatase, and hcp Co above bcc.", "The gap in r²SCAN is typically 20 to 30% too narrow, by our tests."], "caution": "The crystal's structure or ground state is in some doubt; see the notes after the results.", "values": {"sites": {"Na1": {"Vzz_1e21_V_per_m2": -0.66, "asymmetry": 0.13, "Vzz_axis": "along c", "isotope": "23Na", "quadrupole_coupling_size_MHz": 1.65, "highest_NQR_line_MHz": 0.827}, "Na2": {"Vzz_1e21_V_per_m2": -0.95, "asymmetry": 0.37, "Vzz_axis": "at 20° to its shortest bond (to S)", "isotope": "23Na", "quadrupole_coupling_size_MHz": 2.4, "highest_NQR_line_MHz": 1.23}, "Ge1": {"Vzz_1e21_V_per_m2": -6.47, "asymmetry": 0.12, "isotope": "73Ge", "quadrupole_coupling_size_MHz": 30.7, "highest_NQR_line_MHz": 5.1}, "Ge2": {"Vzz_1e21_V_per_m2": -8.15, "asymmetry": 0.21, "isotope": "73Ge", "quadrupole_coupling_size_MHz": 38.6, "highest_NQR_line_MHz": 6.41}, "S1": {"Vzz_1e21_V_per_m2": -17.8, "asymmetry": 0.39, "isotope": "33S", "quadrupole_coupling_size_MHz": 29.9, "highest_NQR_line_MHz": 15.3}, "S2": {"Vzz_1e21_V_per_m2": -17.5, "asymmetry": 0.46, "isotope": "33S", "quadrupole_coupling_size_MHz": 29.4, "highest_NQR_line_MHz": 15.2}, "S3": {"Vzz_1e21_V_per_m2": 16.4, "asymmetry": 0.07, "isotope": "33S", "quadrupole_coupling_size_MHz": 27.6, "highest_NQR_line_MHz": 13.8}, "S4": {"Vzz_1e21_V_per_m2": 16.9, "asymmetry": 0.02, "isotope": "33S", "quadrupole_coupling_size_MHz": 28.4, "highest_NQR_line_MHz": 14.2}, "S5": {"Vzz_1e21_V_per_m2": -16.9, "asymmetry": 0.43, "isotope": "33S", "quadrupole_coupling_size_MHz": 28.3, "highest_NQR_line_MHz": 14.6}}}, "structure": {"cell": {"a": 12.898, "b": 12.924, "c": 10.589}, "sites": [["Na", "8e", 0.1486, 0, 0], ["Na", "8g", 0.1635, 0.2524, 0.25], ["Ge", "8f", 0, 0.2554, 0.5807], ["Ge", "8g", 0.1384, 0.546, 0.25], ["S", "4c", 0, 0.4436, 0.25], ["S", "4c", 0, 0.8462, 0.25], ["S", "8f", 0, 0.1571, 0.0829], ["S", "8g", 0.2255, 0.9522, 0.25], ["S", "16h", 0.1446, 0.3524, 0.5779]], "relaxed_in": "r²SCAN", "starting_structure": "a measured one from the Crystallography Open Database"}, "ground_state": {"method": "r²SCAN", "program": "dft", "energy_above_hull_meV_per_atom": 7, "magnetic_order": "none"}, "notes_on_the_results": {"notes": ["The remaining notes are on the crystal's structure and ground state.", "The crystal lies 7 meV per atom above another structure of this formula, one built by analogy with a form of Na₂Ge₂Se₅, in space group Pna2_1."]}, "run_times": {"this_property": ["r²SCAN single point with electric field gradients (36 atoms, 48 k-points): 15 s on 16 vCPUs (AMD EPYC)."]}}